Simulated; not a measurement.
{"property": "adsorption energy", "adsorbate": "pyrrole", "adsorbate_name": "pyrrole", "adsorbate_formula": "C4H5N", "surface": "TiN(111), with a full layer of O in the places of the next N", "series": ["Adsorption of aromatic rings on TiN(111), with a full layer of O in the places of the next N, changing the ring", "Adsorption of pyrrole on TiN(111), changing how the surface is ended"], "definition": "The energy of the slab with one adsorbate, less those of the relaxed clean slab and the free adsorbate, so that a negative one means binding. It has no zero-point, thermal or spin–orbit term.", "method": "Plane-wave PAW DFT, with a dipole correction and Gaussian smearing of 0.2 eV, extrapolated to none. r²SCAN+rVV10 relaxed the slabs at a cutoff of 570 eV with a shifted 2×2 mesh, and their energies are single points with a shifted 3×3 mesh. rev-vdW-DF2 and vdW-DF2 each relaxed the lowest structure and its references again, with no search of its own (so a looser form may be lower in it) and with the slab scaled to its own lattice, at 510 eV (570 for vdW-DF2). The free adsorbate is in a box, at Γ with 0.01 eV of smearing, relaxed from a conformer that the learned potential OrbMol chose. The DFT code's cutoffs are the middle of a smooth edge, and its single points have its search for lower electronic states. The slab's runs have no spin.", "slab": "The slab was cut from the bulk crystal, with 7 atomic layers, of which 4 are Ti. The lowest 3 are held at the bulk's places. A held layer of O covers its back. Its cell has 48 Ti, 36 N and 24 O, and one adsorbate on one side, which is 1.08 per nm².", "search": "The learned potential PET-MAD with D3 and another learned potential proposed poses from 240 starts and 54 further moves. DFT took a few steps in 10 trials, and went on to relax 4. The search was for the whole molecule, and didn't look for its reactions, whose products may lie much lower. Starts were put in contact, so a barrier may lie between the gas and a structure here.", "known_errors": "This sort of face wasn't checked against measurements. On others r²SCAN+rVV10 mostly bound small adsorbates too strongly, with mean errors of 23% for atoms, radicals and CO on bare metals, 31% for other molecules there and 41% on bare conducting compounds. Against the RPA on its own structures, on Cu, Ru, Mo and TiN, r²SCAN+rVV10 bound molecules more strongly by 0.42 eV on average (44%, in 38 cases), and atoms and radicals by 0.45 eV (12%, in 17). rev-vdW-DF2 did so by 21% and 13%. In 70 random cases, two searches that were at least as thorough as this one differed by over 0.05 eV in five (by up to 1.2 eV, or about 50%), and in a sixth only one of them found a minimum with the molecule whole. So a lower structure is missed in a few per cent or more. In 25 cases, 1.3 to 2 times the area moved the energy by 0.02 eV on average (1%), and 0.19 at most. On ten metallic faces two more held layers moved CO's and O's energies by 0.06 eV on average (2%), and by 0.13 at most.", "notes": ["The full, ordered layer is an idealised ending."], "adsorption_energy_eV": {"r²SCAN+rVV10": -0.6, "rev-vdW-DF2": -0.49, "vdW-DF2": -0.98}, "agreement": "The 3 functionals agree on the sign. They span 0.49 eV, or 82% of r²SCAN+rVV10's value.", "in_r²SCAN+rVV10": {"geometry": {"about": "A bond here is a distance within 0.4 Å of the sum of two covalent radii, or 0.3 Å with H.", "binding": "2 of its C are each bonded to 1 Ti of the surface. Within the slab 3 Ti–N bonds opened.", "bonds_to_the_surface": {"adsorbate C (which had bonds to 2 C and 1 H) to surface Ti (which had 3 N and 3 O among its neighbours)": {"ang": [2.34, 2.66], "bond_index_ICOBI": [0.27, 0.12]}}, "height_of_its_lowest_N_over_the_outermost_O_ang": 2.63, "its_most_changed_bonds_free_and_adsorbed_ang": {"C–C": [[1.375, 1.396], [1.418, 1.438], [1.374, 1.377]], "C–N": [[1.369, 1.356], [1.369, 1.366]], "N–H": [[1.003, 1.013]]}, "largest_move_in_the_slab_but_for_H_ang": {"Ti": 1.53}, "shortest_distance_to_its_periodic_images_ang": 6.19}, "parts_of_the_energy_eV": {"straining_the_slab": 1.54, "straining_the_adsorbate": 0.07, "between_its_periodic_images_without_the_slab": 0.0, "joining_the_two_in_those_shapes": -2.21}, "rVV10's_term_within_the_whole_eV": -0.27, "bader_charges_e": {"net_on_the_adsorbate's_atoms": 0.19, "at_its_closest_bonds_before_and_after": {"adsorbate C (which had bonds to 2 C and 1 H)": [-0.02, -0.22], "surface Ti (which had 3 N and 3 O among its neighbours)": [2.09, 2.14]}}, "dipole_of_the_free_adsorbate_debye": 1.89, "work_function_clean_and_covered_eV": [5.64, 3.48], "d_band_centre_of_the_clean_site_from_the_fermi_level_eV": {"Ti": 0.69}, "other_relaxed_structures": [{"binding": "4 of its C are each bonded to 1 Ti of the surface; its N is bonded to 1 Ti of the surface. It donates 1 hydrogen bond. Within the slab 3 Ti–N bonds opened.", "closest_bonds": ["adsorbate C (which had bonds to 2 C and 1 H) to surface Ti (which had 3 N and 3 O among its neighbours), 2.47 Å", "adsorbate C (which had bonds to 2 C and 1 H) to surface Ti (which had 3 N and 3 O among its neighbours), 2.48 Å"], "energy_from_the_same_zero_eV": -0.59}, {"binding": "No atom of it is within bonding distance of the surface, and it has no ordinary hydrogen bond.", "energy_from_the_same_zero_eV": -0.52}], "structure": {"about": "In Å, from the slab's nearest atom, with z along the outward normal.", "cell_ang": [[10.347, 0.0, 0.0], [-5.174, 8.961, 0.0], [0.0, 0.0, 30.0]], "adsorbate": ["C 0.41 -1.21 2.33", "C -0.44 -0.05 2.30", "C -1.74 -0.51 2.11", "N -1.69 -1.87 2.06", "C -0.40 -2.31 2.16", "H 1.48 -1.23 2.47", "H -0.16 0.97 2.53", "H -2.66 0.02 1.97", "H -2.45 -2.44 1.71", "H -0.16 -3.35 2.04"], "nearest_atoms_of_the_slab": ["Ti 0.00 0.00 0.00", "O -3.43 -2.98 -0.58", "O -3.44 0.00 -0.58", "O -0.86 -1.48 -0.55", "O -0.86 -4.46 -0.59", "O -0.86 1.52 -0.45", "O 1.76 0.02 -0.43", "O 1.72 -2.98 -0.59", "Ti -2.57 -1.44 -1.66", "Ti 0.04 -2.94 -1.65", "Ti -2.58 -4.47 -1.47", "Ti -2.56 1.48 -1.62", "N -1.77 0.02 -2.83", "N 0.90 -1.52 -2.82", "N 0.90 1.55 -2.81"]}}, "as_the_other_functionals_relaxed_it": {"rev-vdW-DF2": {"lattice_longer_by_percent": 0.1, "bond_from_its_C_to_Ti_ang": 2.34}, "vdW-DF2": {"lattice_longer_by_percent": 2.5, "binding": "1 of its C is bonded to 1 Ti of the surface. Within the slab 3 Ti–N bonds opened.", "bond_from_its_C_to_Ti_ang": 2.41}}, "orbital_levels_from_the_vacuum_eV": {"about": "An empty level within 1.2 eV of the vacuum is left out.", "r²SCAN+rVV10": {"free_adsorbate": {"highest_filled": -5.29}}}, "runs_below": "They are those on the slab with its adsorbate, and any that ran out of memory. The references' had like inputs, and are left out with their warnings. The first steps were stopped after six on purpose, which the DFT code can call a failure.", "run_times": ["relaxations with a learned potential, and not DFT (118 atoms): 29 s on one shared H100.", "search for poses with the learned potential PET-MAD-S 1.6.0 and D3 (118 atoms): 1,610 s on 16 vCPUs (AMD EPYC).", "r²SCAN+rVV10 first steps from several poses in the DFT code, 3 runs (118 atoms): 826 to 1,056 s each on 8 vCPUs (AMD EPYC, Intel Xeon).", "r²SCAN+rVV10 relaxation, 4 runs (118 atoms): 77 to 2,835 s each on 8 vCPUs (AMD EPYC, Intel Xeon).", "run in the DFT code that needed more memory, 2 runs: 512 to 558 s each on 8 vCPUs (AMD EPYC).", "r²SCAN+rVV10 single point (118 atoms): 392 s on 16 vCPUs (AMD EPYC).", "r²SCAN+rVV10 single point, 2 runs (118 atoms): 432 to 439 s each on 8 vCPUs (AMD EPYC).", "rev-vdW-DF2 relaxation (118 atoms): 414 s on 8 vCPUs (AMD EPYC).", "rev-vdW-DF2 single point (118 atoms): 104 s on 8 vCPUs (AMD EPYC).", "vdW-DF2 relaxation (118 atoms): 393 s on 8 vCPUs (AMD EPYC).", "vdW-DF2 single point (118 atoms): 401 s on 8 vCPUs (Intel Xeon)."]}